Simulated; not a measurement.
{"formula": "LaAsO4", "space_group": "P2_1/c", "property": "effective masses", "method": {"name": "r²SCAN without spin–orbit coupling or phonons, as the bare bands' conductivity masses, averaged over each edge's carriers at 300 K", "program": "The DFT code and BoltzTraP2 26.3.1", "known_error": "We have no test on bands as narrow as its holes', whose masses depend strongly on the functional, and whose real carriers often hop as small polarons, while in our tests the electrons' masses of 12 semiconductors were 8% off HSE06's."}, "notes": ["A carrier's mass is the harmonic mean over directions.", "The distance to the next band is the least at one k-point, among the states within 0.1 eV of the edge.", "Coordinates of k are in the reciprocal axes of the conventional cell.", "The remaining notes are on the crystal's structure and ground state.", "The gap in r²SCAN is typically 20 to 30% too narrow, by our tests."], "values": {"electron_mass_mₑ": 0.59, "electron_masses_by_direction_mₑ": {"at 3° from the normal to the bc plane": 0.56, "along b": 0.59, "at 3° from c": 0.63}, "electron_density_of_states_mass_mₑ": 0.57, "effective_density_of_conduction_states_at_300_K_per_cm3": 1.1e+19, "conduction_bottom_at": "Γ", "distance_to_the_next_conduction_band_eV": 0.29, "hole_mass_mₑ": 4.0, "hole_masses_by_direction_mₑ": {"along b": 2.0, "at 6° from a": 7.6, "at 6° from the normal to the ab plane": 8.1}, "hole_density_of_states_mass_mₑ": 4.1, "effective_density_of_valence_states_at_300_K_per_cm3": 2.1e+20, "valence_top_at": "zone-boundary point k = (0.5, 0, 0)", "distance_to_the_next_valence_band_eV": 0.07}, "structure": {"cell": {"a": 6.777, "b": 7.234, "c": 8.448, "beta": 126.32}, "sites": [["La", "4e", 0.1829, 0.1544, 0.2823], ["As", "4e", 0.3094, 0.6632, 0.1958], ["O", "4e", 0.1067, 0.6597, 0.6103], ["O", "4e", 0.1791, 0.0019, 0.7471], ["O", "4e", 0.3416, 0.6086, 0.0174], ["O", "4e", 0.3986, 0.2142, 0.1195]], "relaxed_in": "r²SCAN", "starting_structure": "a calculated one from the Materials Project"}, "ground_state": {"method": "r²SCAN", "program": "dft", "energy_above_hull_meV_per_atom": 0, "magnetic_order": "none"}, "run_times": {"this_property": ["r²SCAN single point with band energies, 5 runs (24 atoms, 36 k-points): from 9 s (bands at 52 k-points) to 35 s (bands at 320 k-points) on 16 vCPUs (AMD EPYC), summing to 2.0 min.", "BoltzTraP2, band interpolation and Boltzmann transport (24 atoms, 13 bands, 556 irreducible k-points): 9 s on 4 vCPUs (AMD EPYC).", "Together these used 32 vCPU-minutes."]}}